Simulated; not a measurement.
{"material": "amorphous SiO₂/largely crystalline HfO₂ with an oxide layer of 75% Sn and 25% Ge", "family": "dipole layers between amorphous silica and largely crystalline hafnia", "design": {"dopant": "Sn", "codopant": "Ge", "share": 25}, "added_cations_1e14_per_cm2": {"Ge": 1.81, "Sn": 5.44}, "method": "Learned potentials made this structure. NEP89 quenched the two films, and PET-MAD relaxed them, and then, with every mass set to 25 u, melted the middle of the stack at 5000 K, held it at 3200 K for 4.5 ps, cooled it to 1400 K in 9 ps and then to 100 K, and relaxed it. r²SCAN at 500 eV (PAW, Γ point, dipole correction) then relaxed it for up to 12 steps, towards 0.12 eV/Å. Atoms tagged 0 stayed where the potentials put them, and those tagged 2 moved as one body. The undoped stacks' and crystalline oxides' values were calculated beforehand in the DFT code, with the same PAW files. A threshold shift is the vacuum step of a blank, which is the same stack with a layer of HfO₂, less this stack's.", "check_against_measurements": "This method missed its check: for six elements, differences between mean shifts were 0.32 V off, where 0.25 was allowed and predicting no change gives 0.44. That supports a large change's direction, and not its size. The other quantities are unchecked. No measured shift was compared for Ge. No measured shift was compared for Sn.", "limits": "There is no silicon channel, gate metal or fixed charge, and the layer was put at the interface by hand. The potentials have no explicit long-range electrostatics. PET-MAD's energies favour large dipoles more than r²SCAN's do, so it probably exaggerates differences between layers. The slab's free faces can set its gap. The melt's height is fixed by an assumed volume for each oxide, which the added thickness mostly repeats.", "note": "This is one small glass. Its step scatters from glass to glass by 0.6 to 1.2 V, depending on the layer, so only the mean of many is a prediction. A state's shares are as the DFT code divides it among the atoms, and another division would give other shares.", "zero_of_the_shifts": "The blank only adds HfO₂ to HfO₂, which should shift nothing, yet its vacuum step lies 0.26 ± 0.05 V from that of the stack with no layer, for an unknown cause. So the zero of these shifts is unsure by about that much, and those from the blank were mostly more negative than the measured ones.", "threshold_shift_of_all_cells_V": {"mean": 0.03, "standard_error": 0.074, "cells": 123, "mean_from_the_stack_with_no_layer": 0.295}, "r2SCAN": {"vacuum_step_hafnia_less_silica_eV": -0.917, "slab_gap_eV": 2.485, "highest_filled_state_shares": {"Si": 0.0, "O": 0.95, "Hf": 0.05, "Sn": 0.0, "Ge": 0.0}, "lowest_empty_state_shares": {"Si": 0.02, "O": 0.59, "Hf": 0.04, "Sn": 0.31, "Ge": 0.03}, "threshold_shift_V": 0.066, "largest_force_left_eV_per_angstrom": 0.085, "dopants": {"Ge": {"effective_coordination_number": 4.91, "oxygen_bond_angstrom": 1.843, "share_of_its_oxygens_on_Si": 0.2, "share_of_its_oxygens_on_Hf": 0.7}, "Sn": {"effective_coordination_number": 4.82, "oxygen_bond_angstrom": 2.017, "share_of_its_oxygens_on_Si": 0.08, "share_of_its_oxygens_on_Hf": 0.81}}, "Si_O_Si_bridges": 46, "oxygens_on_one_Si": 4, "O_O_bonds": 0}, "structure_from_the_learned_potentials": {"cell_angstrom": [10.5, 10.5, 29.0], "elements": "Si O Si O O O O O O Si O O O O Si Si O Si O Si O O O O Si O Si Si O O Si O O Si Si Si O O O Si O Si O O O Si Si Si Si O O O O O O O O O O O Si Si O O Si O O Si O O O O O O O Hf Hf O O Hf O O O Hf O O Hf O Hf O O Hf O Hf O O Hf Hf O O Hf O O Hf O O O O Hf Hf Hf O O O O O Hf O Hf O O O O O O O O Hf Hf O O O Hf Hf Hf O O O O O O Hf Hf O O O O O Sn O O Sn O Ge Sn Sn Sn O O O Ge O Sn O O O O O", "tags": "000101000011010100011110011110011111011001010010000110010001110111100011112121111121212121212111112212112121222211122122222112111221221212221222111111111111111111111111", "positions_angstrom": [[9.522, 5.212, 6.253], [1.116, 10.161, 7.464], [8.882, 2.516, 6.246], [1.864, 9.78, 11.712], [2.77, 6.05, 5.421], [8.211, 2.906, 12.294], [8.828, 3.955, 5.47], [6.67, 3.954, 8.819], [2.35, 8.626, 5.539], [1.227, 9.735, 5.874], [8.006, 7.802, 13.841], [9.38, 5.272, 12.245], [7.623, 1.512, 5.979], [4.538, 8.18, 10.021], [9.323, 7.994, 6.193], [3.379, 4.412, 8.993], [2.025, 3.406, 5.158], [4.542, 7.228, 8.704], [2.175, 1.933, 7.209], [2.868, 0.322, 10.939], [8.308, 0.815, 10.756], [0.767, 1.813, 9.38], [2.494, 1.839, 11.355], [5.944, 7.46, 7.885], [6.15, 8.318, 6.505], [4.402, 10.468, 11.271], [9.272, 6.646, 11.444], [10.239, 7.954, 9.248], [2.772, 0.219, 9.317], [8.635, 5.38, 7.621], [1.447, 2.0, 5.752], [6.613, 9.632, 9.826], [6.159, 2.212, 10.757], [6.863, 7.55, 12.732], [9.314, 3.806, 11.57], [1.413, 2.767, 10.563], [1.71, 0.561, 5.031], [4.258, 3.094, 9.257], [6.099, 8.892, 12.231], [3.375, 7.465, 5.989], [9.518, 6.581, 5.411], [7.308, 1.66, 11.775], [7.717, 8.217, 6.085], [4.236, 5.75, 9.33], [3.365, 7.484, 7.614], [2.111, 4.739, 6.135], [1.484, 8.208, 11.543], [8.258, 4.146, 8.596], [6.875, 0.624, 7.146], [3.033, 4.495, 7.43], [9.944, 7.774, 7.699], [9.381, 2.6, 15.304], [0.289, 3.163, 11.633], [5.924, 9.937, 6.598], [8.842, 2.826, 7.844], [9.362, 9.184, 9.83], [4.935, 7.755, 5.534], [0.576, 4.932, 6.633], [10.242, 9.147, 5.505], [1.234, 8.053, 9.919], [8.116, 10.185, 9.61], [5.796, 2.668, 9.262], [5.98, 1.523, 8.138], [9.706, 6.577, 9.912], [5.412, 9.292, 10.824], [8.944, 4.085, 10.03], [7.711, 7.058, 11.43], [1.67, 0.915, 8.361], [10.326, 1.927, 5.875], [8.086, 10.448, 7.991], [2.066, 4.129, 9.927], [2.652, 7.269, 12.182], [8.02, 3.469, 19.787], [2.559, 9.241, 17.328], [1.402, 4.682, 23.964], [2.604, 9.716, 15.401], [8.408, 6.127, 22.434], [9.723, 1.771, 17.84], [6.602, 6.109, 18.461], [8.509, 5.146, 18.673], [0.267, 5.905, 14.278], [1.376, 1.324, 20.08], [6.651, 2.291, 21.958], [9.814, 2.281, 19.804], [1.396, 2.239, 23.902], [3.144, 6.493, 18.296], [3.151, 3.534, 23.541], [1.427, 6.549, 20.342], [6.652, 3.541, 23.545], [2.199, 3.19, 15.122], [4.906, 9.933, 23.961], [1.388, 0.085, 18.185], [10.149, 7.534, 21.943], [3.178, 7.819, 19.826], [1.176, 8.739, 14.437], [1.585, 9.093, 19.778], [10.219, 8.048, 19.867], [3.773, 2.408, 16.348], [6.656, 10.261, 22.148], [8.408, 9.939, 23.959], [5.696, 0.303, 14.739], [3.156, 5.005, 22.149], [7.023, 8.977, 18.145], [6.786, 7.691, 19.841], [10.152, 10.26, 22.137], [3.711, 0.908, 14.85], [3.15, 2.284, 21.953], [7.886, 4.133, 17.11], [4.906, 0.876, 22.439], [10.155, 8.788, 23.527], [1.403, 0.873, 22.426], [10.144, 2.288, 21.947], [10.414, 7.728, 12.153], [5.112, 1.076, 20.319], [10.116, 9.607, 18.298], [8.404, 2.246, 23.91], [4.906, 6.124, 22.438], [3.438, 6.137, 14.697], [3.157, 8.786, 23.531], [6.666, 7.539, 21.952], [3.159, 7.533, 21.948], [3.157, 10.257, 22.14], [4.9, 4.685, 23.969], [4.842, 6.41, 20.335], [8.283, 6.253, 20.375], [1.405, 7.491, 23.896], [4.895, 8.884, 19.535], [7.792, 2.296, 16.492], [1.355, 5.338, 18.681], [8.415, 7.495, 23.909], [6.654, 5.012, 22.155], [8.442, 8.746, 20.213], [8.403, 0.88, 22.432], [1.404, 6.119, 22.43], [3.324, 2.308, 19.73], [4.898, 2.242, 23.915], [1.151, 0.545, 16.127], [4.91, 7.492, 23.907], [8.405, 4.69, 23.966], [10.154, 5.006, 22.145], [8.238, 1.13, 20.378], [6.66, 8.789, 23.537], [10.151, 3.535, 23.537], [1.406, 9.933, 23.952], [4.334, 4.139, 17.02], [5.549, 6.629, 13.099], [5.835, 2.092, 15.689], [4.065, 8.882, 14.13], [1.823, 5.156, 15.094], [5.251, 3.417, 19.686], [9.341, 7.897, 16.193], [5.481, 10.341, 18.244], [2.0, 2.296, 17.742], [6.664, 2.236, 19.982], [4.769, 5.146, 18.689], [9.994, 7.697, 14.38], [0.526, 2.534, 16.33], [7.704, 0.222, 15.82], [0.909, 4.687, 16.797], [5.13, 9.798, 16.367], [3.925, 7.282, 13.469], [6.668, 0.925, 13.04], [8.577, 9.444, 17.033], [2.853, 4.19, 19.476], [3.928, 1.139, 18.067], [10.096, 6.583, 18.476], [10.371, 4.126, 19.299], [6.764, 1.475, 18.262]]}, "structure_after_r2SCAN": {"cell_angstrom": [10.5, 10.5, 29.0], "elements": "Si O Si O O O O O O Si O O O O Si Si O Si O Si O O O O Si O Si Si O O Si O O Si Si Si O O O Si O Si O O O Si Si Si Si O O O O O O O O O O O Si Si O O Si O O Si O O O O O O O Hf Hf O O Hf O O O Hf O O Hf O Hf O O Hf O Hf O O Hf Hf O O Hf O O Hf O O O O Hf Hf Hf O O O O O Hf O Hf O O O O O O O O Hf Hf O O O Hf Hf Hf O O O O O O Hf Hf O O O O O Sn O O Sn O Ge Sn Sn Sn O O O Ge O Sn O O O O O", "tags": "000101000011010100011110011110011111011001010010000110010001110111100011112121111121212121212111112212112121222211122122222112111221221212221222111111111111111111111111", "positions_angstrom": [[9.522, 5.212, 6.253], [1.116, 10.161, 7.464], [8.882, 2.516, 6.246], [1.798, 9.844, 11.617], [2.77, 6.05, 5.421], [8.179, 2.969, 12.272], [8.828, 3.955, 5.47], [6.67, 3.954, 8.819], [2.35, 8.626, 5.539], [1.227, 9.735, 5.874], [7.959, 8.428, 13.969], [9.704, 5.215, 12.206], [7.623, 1.512, 5.979], [4.503, 8.187, 10.003], [9.323, 7.994, 6.193], [3.359, 4.418, 8.995], [2.025, 3.406, 5.158], [4.542, 7.228, 8.704], [2.175, 1.933, 7.209], [2.879, 0.338, 10.903], [8.195, 0.821, 10.802], [0.762, 1.791, 9.375], [2.543, 1.86, 11.322], [5.944, 7.46, 7.885], [6.15, 8.318, 6.505], [4.399, 10.462, 11.248], [9.318, 6.653, 11.634], [10.149, 7.965, 9.282], [2.808, 0.238, 9.281], [8.635, 5.38, 7.621], [1.447, 2.0, 5.752], [6.586, 9.625, 9.738], [6.1, 2.263, 10.756], [6.857, 7.769, 12.99], [9.357, 3.785, 11.548], [1.416, 2.742, 10.552], [1.71, 0.561, 5.031], [4.236, 3.098, 9.221], [6.148, 8.915, 12.114], [3.375, 7.465, 5.989], [9.518, 6.581, 5.411], [7.225, 1.73, 11.8], [7.717, 8.217, 6.085], [4.224, 5.752, 9.336], [3.365, 7.484, 7.614], [2.111, 4.739, 6.135], [1.459, 8.26, 11.546], [8.258, 4.146, 8.596], [6.875, 0.624, 7.146], [3.033, 4.495, 7.43], [9.944, 7.774, 7.699], [9.173, 2.854, 15.427], [0.256, 3.001, 11.616], [5.924, 9.937, 6.598], [8.842, 2.826, 7.844], [9.39, 9.289, 9.828], [4.935, 7.755, 5.534], [0.576, 4.932, 6.633], [10.242, 9.147, 5.505], [1.161, 7.948, 9.953], [8.089, 10.216, 9.616], [5.773, 2.682, 9.245], [5.98, 1.523, 8.138], [9.429, 6.727, 10.034], [5.402, 9.297, 10.761], [8.97, 4.109, 10.021], [7.765, 6.858, 11.998], [1.67, 0.915, 8.361], [10.326, 1.927, 5.875], [8.086, 10.448, 7.991], [2.04, 4.124, 9.927], [2.672, 7.465, 12.296], [7.718, 3.96, 19.834], [2.376, 9.723, 17.755], [1.082, 5.189, 24.004], [2.558, 10.105, 15.73], [8.087, 6.634, 22.474], [9.677, 2.087, 17.991], [6.305, 6.537, 18.521], [8.202, 5.602, 18.702], [-0.068, 6.316, 14.464], [1.089, 1.798, 20.144], [6.33, 2.798, 21.998], [9.515, 2.776, 19.894], [1.075, 2.745, 23.941], [2.801, 6.979, 18.292], [2.83, 4.041, 23.58], [1.108, 7.023, 20.363], [6.332, 4.048, 23.584], [1.947, 3.622, 15.139], [4.585, 10.44, 24.001], [0.949, 0.524, 18.381], [9.829, 8.041, 21.983], [2.792, 8.382, 19.771], [1.208, 9.023, 14.668], [1.123, 9.562, 19.962], [9.797, 8.452, 19.938], [3.588, 2.909, 16.351], [6.335, 10.768, 22.187], [8.088, 10.446, 23.998], [5.446, 0.654, 14.791], [2.835, 5.512, 22.189], [6.664, 9.372, 18.131], [6.433, 8.151, 19.888], [9.831, 10.767, 22.177], [3.475, 1.298, 14.957], [2.83, 2.791, 21.993], [7.67, 4.526, 17.133], [4.585, 1.382, 22.478], [9.835, 9.295, 23.567], [1.082, 1.379, 22.466], [9.824, 2.795, 21.987], [10.426, 7.828, 12.223], [4.826, 1.552, 20.329], [9.732, 9.994, 18.393], [8.083, 2.753, 23.95], [4.585, 6.63, 22.477], [3.186, 6.609, 14.915], [2.836, 9.293, 23.571], [6.345, 8.046, 21.992], [2.838, 8.039, 21.988], [2.837, 10.764, 22.18], [4.579, 5.192, 24.009], [4.495, 6.917, 20.35], [8.041, 6.776, 20.394], [1.084, 7.998, 23.936], [4.597, 9.375, 19.619], [7.489, 2.714, 16.514], [1.034, 5.813, 18.725], [8.094, 8.002, 23.949], [6.334, 5.519, 22.195], [8.046, 9.249, 20.252], [8.083, 1.386, 22.472], [1.084, 6.626, 22.47], [3.035, 2.798, 19.712], [4.578, 2.748, 23.954], [1.003, 0.876, 16.277], [4.59, 7.999, 23.947], [8.084, 5.196, 24.005], [9.834, 5.513, 22.184], [7.923, 1.629, 20.418], [6.34, 9.296, 23.577], [9.83, 4.042, 23.576], [1.086, 10.44, 23.991], [4.096, 4.645, 17.049], [5.508, 7.01, 13.556], [5.611, 2.53, 15.635], [3.982, 9.33, 14.2], [1.558, 5.589, 15.178], [4.958, 3.903, 19.713], [9.24, 8.426, 16.284], [5.2, 10.816, 18.33], [1.825, 2.748, 17.803], [6.366, 2.724, 20.022], [4.433, 5.638, 18.74], [9.926, 8.204, 14.494], [0.346, 2.892, 16.41], [7.351, 0.598, 15.885], [0.651, 5.064, 16.858], [4.741, 10.188, 16.464], [3.844, 7.671, 13.683], [6.511, 1.075, 13.079], [8.25, 9.84, 17.089], [2.568, 4.682, 19.513], [3.841, 1.745, 18.034], [9.777, 7.016, 18.47], [10.065, 4.589, 19.343], [6.557, 1.922, 18.286]]}, "run_times": ["melt and quench of 2 cells with the learned potential PET-MAD, 64 runs (168 atoms): 3,478 to 8,667 s each on 4 vCPUs (AMD EPYC).", "r²SCAN relaxation, 128 runs (168 atoms): 98 to 833 s each on 16 vCPUs (AMD EPYC, Intel Xeon).", "HSE06 single point, 4 runs (168 atoms): 520 to 907 s each on 16 vCPUs (AMD EPYC, Intel Xeon)."]}